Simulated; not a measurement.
{"series": "N between the atoms in different crystals, at a charge of −1, as a scatterer of heat", "what_changes": "the host, in order of its own conductivity", "about": "These values are gathered from the members' own records, and the series may have further members that aren't given here. A pair of members is compared in the methods that have both. The methods disagree on it if two put it in opposite orders, each by more than any stated margin, and it's otherwise too close to tell if one is within that margin. Signs are counted likewise. A percentage is null where the mean size is within the margin. Agreement between methods doesn't show that they're right.", "quantities": [{"quantity": "the thermal resistivity that 1e20 defects per cm³ add at 300 K, in m K/kW", "methods_and_checks": ["Each value is from VASP's force constants in that method, our T-matrix for one defect, and phono3py's Boltzmann equation, with our own sum over the three lowest branches. HSE06 and PBEsol take part of their force constants from r²SCAN, so the three aren't independent. Scattering by free carriers is left out, and for dopants that give them the measured added resistivity is typically four times r²SCAN's. For other impurities r²SCAN's is typically off by a factor of 1.6, either way. Both missed our pass mark of 1.5. Defects nearly always lower the conductivity, so the tally of signs says little here."], "members": [{"member": "GaAs", "note": "It's rough in r²SCAN and HSE06, for a reason that its own record gives.", "r²SCAN": 29.7, "HSE06": 26.0}, {"member": "MgO", "note": "It's rough in r²SCAN and PBEsol, for a reason that its own record gives.", "r²SCAN": 10.9, "HSE06": 7.95, "PBEsol": 12.1}, {"member": "ordered SiGe", "r²SCAN": 10.9, "HSE06": 11.6, "PBEsol": 15.7}, {"member": "Si", "note": "It's rough in r²SCAN, for a reason that its own record gives.", "r²SCAN": 4.53}, {"member": "BeO", "r²SCAN": 3.83, "HSE06": 3.64, "PBEsol": 3.55}, {"member": "4H-SiC", "r²SCAN": 3.19, "HSE06": 3.69, "PBEsol": 4.12}, {"member": "BP", "note": "It's rough in every method, for a reason that its own record gives.", "r²SCAN": 2.01, "HSE06": 1.86, "PBEsol": 1.97}, {"member": "BAs", "note": "It's rough in r²SCAN, for a reason that its own record gives.", "r²SCAN": 4.4}, {"member": "diamond", "r²SCAN": 0.8, "HSE06": 0.693, "PBEsol": 0.784}], "agreement": {"all methods": {"on_each_member's_sign": {"agree": 7, "disagree": 0}, "on_each_pair's_order": {"agree": 19, "disagree": 1, "too_close_to_tell": 1}}, "HSE06 against r²SCAN": {"on_each_member's_sign": {"agree": 7, "disagree": 0}, "on_each_pair's_order": {"agree": 19, "disagree": 1, "too_close_to_tell": 1}, "mean_difference": -0.842, "mean_absolute_difference_as_percent_of_the_mean_size": 13.5, "mean_absolute_difference_in_changes_between_members_as_percent_of_their_mean_size": 18.0}, "PBEsol against r²SCAN": {"on_each_member's_sign": {"agree": 6, "disagree": 0}, "on_each_pair's_order": {"agree": 13, "disagree": 1, "too_close_to_tell": 1}, "mean_difference": 1.1, "mean_absolute_difference_as_percent_of_the_mean_size": 23.0, "mean_absolute_difference_in_changes_between_members_as_percent_of_their_mean_size": 38.6}}}, {"quantity": "the fall in the conductivity, as a mean over directions, at 300 K with 1e20 defects per cm³, in per cent", "methods_and_checks": ["Each value is from VASP's force constants in that method, our T-matrix for one defect, and phono3py's Boltzmann equation, with our own sum over the three lowest branches. HSE06 and PBEsol take part of their force constants from r²SCAN, so the three aren't independent. Scattering by free carriers is left out, and for dopants that give them the measured added resistivity is typically four times r²SCAN's. For other impurities r²SCAN's is typically off by a factor of 1.6, either way. Both missed our pass mark of 1.5. Defects nearly always lower the conductivity, so the tally of signs says little here."], "members": [{"member": "GaAs", "note": "It's rough in r²SCAN and HSE06, for a reason that its own record gives.", "r²SCAN": 56.2, "HSE06": 54.9}, {"member": "MgO", "note": "It's rough in r²SCAN and PBEsol, for a reason that its own record gives.", "r²SCAN": 35.5, "HSE06": 28.9, "PBEsol": 38.0}, {"member": "ordered SiGe", "r²SCAN": 58.3, "HSE06": 60.8, "PBEsol": 62.8}, {"member": "Si", "note": "It's rough in r²SCAN, for a reason that its own record gives.", "r²SCAN": 41.9}, {"member": "BeO", "r²SCAN": 57.2, "HSE06": 57.9, "PBEsol": 56.5}, {"member": "4H-SiC", "r²SCAN": 56.8, "HSE06": 62.6, "PBEsol": 63.1}, {"member": "BP", "note": "It's rough in every method, for a reason that its own record gives.", "r²SCAN": 47.6, "HSE06": 48.9, "PBEsol": 48.3}, {"member": "BAs", "note": "It's rough in r²SCAN, for a reason that its own record gives.", "r²SCAN": 86.4}, {"member": "diamond", "r²SCAN": 64.3, "HSE06": 63.5, "PBEsol": 63.5}], "agreement": {"margin": 1.0, "all methods": {"on_each_member's_sign": {"agree": 7, "disagree": 0}, "on_each_pair's_order": {"agree": 15, "disagree": 1, "too_close_to_tell": 5}}, "HSE06 against r²SCAN": {"on_each_member's_sign": {"agree": 7, "disagree": 0}, "on_each_pair's_order": {"agree": 16, "disagree": 1, "too_close_to_tell": 4}, "mean_difference": 0.229, "mean_absolute_difference_as_percent_of_the_mean_size": 5.1, "mean_absolute_difference_in_changes_between_members_as_percent_of_their_mean_size": 43.1}, "PBEsol against r²SCAN": {"on_each_member's_sign": {"agree": 6, "disagree": 0}, "on_each_pair's_order": {"agree": 11, "disagree": 0, "too_close_to_tell": 4}, "mean_difference": 2.08, "mean_absolute_difference_as_percent_of_the_mean_size": 4.8, "mean_absolute_difference_in_changes_between_members_as_percent_of_their_mean_size": 30.0}}}]}